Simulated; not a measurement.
{"series": "Core levels after a step on bare Cu(110): HY dissociates at a bond to H", "what_changes": "the molecule HY", "about": "These values are gathered from the members' own records, and the series may have further members that aren't given here. A pair of members is compared in the methods that have both. The methods disagree on it if two put it in opposite orders, each by more than any stated margin, and it's otherwise too close to tell if one is within that margin. Signs are counted likewise. A percentage is null where the mean size is within the margin. Agreement between methods doesn't show that they're right.", "quantities": [{"quantity": "shift from the substrate's own line, of a surface atom that the species has changed, in eV", "methods_and_checks": ["Plane-wave PAW DFT in VASP 6.6.1, as the difference of total energies with and without a core hole, corrected on a surface for the hole's periodic images. Each functional takes the same structure, which r²SCAN+rVV10 in our DFT code relaxed, mostly from a learned potential's proposal. Each element's binding energies are tied to one measured line, so the functionals' agreement on their size shows little, and it's their changes between members that test them. The runs have a frozen core, and on our test molecules r²SCAN's 2p shifts of Al, Si, P and S were on average 6 to 7% larger than all-electron PySCF's, by up to 0.6 eV, and some metals' were off by as large a share or more. A small shift whose initial- and final-state parts nearly cancel can be off by a larger one. A member with unlike atoms of an element gives the sort that its note names. Unless the quantity names an element, that atom can be of another element from one member to the next, as the one that binds comes first. Outside metals each face has its own zero, its vacuum level, so a change of binding energy between faces includes that of their potentials, and spectra wouldn't show it as it stands. Members can differ in their site and coverage, and their own records have the known errors."], "members": [{"member": "H₂", "note": "2p3/2 of surface Cu bonded to 2 H and 7 Cu", "r²SCAN": -0.14, "RPBE": -0.12, "PBEsol": -0.09}, {"member": "H₂O", "note": "2p3/2 of surface Cu bonded to 7 Cu, and to O of the species", "r²SCAN": -0.62, "RPBE": -0.61, "PBEsol": -0.61}, {"member": "NH₃", "note": "2p3/2 of surface Cu bonded to 7 Cu, and to N of the species", "r²SCAN": -0.5, "RPBE": -0.48, "PBEsol": -0.48}, {"member": "N₂H₄", "note": "2p3/2 of surface Cu bonded to 7 Cu, and to N of the species", "r²SCAN": -0.37, "RPBE": -0.38, "PBEsol": -0.38}], "agreement": {"margin": 0.1, "all methods": {"on_each_member's_sign": {"agree": 3, "disagree": 0, "too_close_to_tell": 1}, "on_each_pair's_order": {"agree": 5, "disagree": 0, "too_close_to_tell": 1}}, "RPBE against r²SCAN": {"on_each_member's_sign": {"agree": 4, "disagree": 0}, "on_each_pair's_order": {"agree": 5, "disagree": 0, "too_close_to_tell": 1}, "mean_difference": 0.01, "mean_absolute_difference_as_percent_of_the_mean_size": 3.7, "mean_absolute_difference_in_changes_between_members_as_percent_of_their_mean_size": 6.4}, "PBEsol against r²SCAN": {"on_each_member's_sign": {"agree": 3, "disagree": 0, "too_close_to_tell": 1}, "on_each_pair's_order": {"agree": 5, "disagree": 0, "too_close_to_tell": 1}, "mean_difference": 0.0175, "mean_absolute_difference_as_percent_of_the_mean_size": 5.5, "mean_absolute_difference_in_changes_between_members_as_percent_of_their_mean_size": 12.1}}}, {"quantity": "N 1s binding energy from the Fermi level, in eV", "methods_and_checks": ["Plane-wave PAW DFT in VASP 6.6.1, as the difference of total energies with and without a core hole, corrected on a surface for the hole's periodic images. Each functional takes the same structure, which r²SCAN+rVV10 in our DFT code relaxed, mostly from a learned potential's proposal. Each element's binding energies are tied to one measured line, so the functionals' agreement on their size shows little, and it's their changes between members that test them. The runs have a frozen core, and on our test molecules r²SCAN's 2p shifts of Al, Si, P and S were on average 6 to 7% larger than all-electron PySCF's, by up to 0.6 eV, and some metals' were off by as large a share or more. A small shift whose initial- and final-state parts nearly cancel can be off by a larger one. A member with unlike atoms of an element gives the sort that its note names. Unless the quantity names an element, that atom can be of another element from one member to the next, as the one that binds comes first. Outside metals each face has its own zero, its vacuum level, so a change of binding energy between faces includes that of their potentials, and spectra wouldn't show it as it stands. Members can differ in their site and coverage, and their own records have the known errors."], "members": [{"member": "NH₃", "note": "1s of N in NH2, bonded to 2 H, and to 2 Cu of the surface", "r²SCAN": 397.56, "RPBE": 397.63, "PBEsol": 397.69}, {"member": "N₂H₄", "note": "1s of N in H3N2, bonded to H and N, and to 2 Cu of the surface", "r²SCAN": 398.77, "RPBE": 398.79, "PBEsol": 398.92}], "agreement": {"margin": 0.1, "all methods": {"on_each_member's_sign": {"agree": 2, "disagree": 0}, "on_each_pair's_order": {"agree": 1, "disagree": 0}}, "RPBE against r²SCAN": {"on_each_member's_sign": {"agree": 2, "disagree": 0}, "on_each_pair's_order": {"agree": 1, "disagree": 0}, "mean_difference": 0.045, "mean_absolute_difference_as_percent_of_the_mean_size": 0.0, "mean_absolute_difference_in_changes_between_members_as_percent_of_their_mean_size": 4.1}, "PBEsol against r²SCAN": {"on_each_member's_sign": {"agree": 2, "disagree": 0}, "on_each_pair's_order": {"agree": 1, "disagree": 0}, "mean_difference": 0.14, "mean_absolute_difference_as_percent_of_the_mean_size": 0.0, "mean_absolute_difference_in_changes_between_members_as_percent_of_their_mean_size": 1.7}}}]}